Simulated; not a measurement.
{"formula": "Ti3Fe8Pt", "space_group": "P3m1", "property": "plasma frequency and Fermi velocity", "method": {"name": "r²SCAN", "program": "The DFT code and BoltzTraP2 26.3.1", "known_error": "In our tests on 28 metals, its plasma frequencies missed the measured ones by 13% in the median and were mostly too high, most of all in the magnets Fe and FeSn, at 1.7 and 2.6 times the measured."}, "notes": ["BoltzTraP2 interpolated the bands from 173 irreducible k-points. The sums over the Fermi surface are at 300 K, without spin–orbit coupling. The plasma frequency is Drude's, unscreened. All electrons are taken to have one mean free path λ, which isn't calculated. Correlations that make electrons heavier are left out.", "These are the figures of the magnetic order that is given, and can change much with that order.", "The remaining notes are on the crystal's structure and ground state.", "r²SCAN puts the magnetic metals Cr, Fe and Co too low in energy beside many of their compounds, so one that has been made can seem unstable, most of all where that element is among its competing phases.", "r²SCAN can give a metal moments that are too large, or that the real one lacks, and can choose the wrong order."], "values": {"plasma_frequency_eV": 2.3, "rms_fermi_velocity_1e5_m_per_s": 1.87, "resistivity_times_mean_free_path_1e-16_ohm_m2": 20.6, "lowest_plasma_frequency_eV": 2.25, "highest_plasma_frequency_eV": 2.32, "resistivity_times_mean_free_path_along_best_axis_1e-16_ohm_m2": 20.0, "resistivity_times_mean_free_path_along_worst_axis_1e-16_ohm_m2": 22.0, "spin_polarisation_of_current_percent": 40}, "structure": {"cell": {"a": 4.822, "c": 7.836}, "sites": [["Ti", "1a", 0, 0, 0], ["Ti", "1a", 0, 0, 0.3906], ["Ti", "1b", "1/3", "2/3", 0.5284], ["Fe", "1c", "2/3", "1/3", 0.4496], ["Fe", "1c", "2/3", "1/3", 0.9508], ["Fe", "3d", 0.4975, 0.5025, 0.2014], ["Fe", "3d", 0.8355, 0.1645, 0.6995], ["Pt", "1b", "1/3", "2/3", 0.8953]], "relaxed_in": "r²SCAN", "starting_structure": "a calculated one, made by putting other elements into a structure from the Materials Project or the Crystallography Open Database and relaxing it with the learned potential PET-OMat"}, "ground_state": {"method": "r²SCAN", "program": "dft", "energy_above_hull_meV_per_atom": 55, "magnetic_order": "ferrimagnetic"}, "notes_on_the_results": {"notes": ["The plasma frequency is 2.32 eV in the ab plane and 2.25 along c, with a root mean square of 2.30.", "The resistivity times λ is 20.0 × 10⁻¹⁶ Ω m² in the ab plane and 22.0 along c, with a harmonic mean of 20.6.", "The mean plasma frequency is 1.93 eV for the majority spin and 1.26 eV for the minority spin, which add in squares. In these sums the two spins have 0.26 and 0.50 states per eV and atom, with root-mean-square velocities of 2.69 and 1.26 × 10⁵ m/s. With one relaxation time, the current's spin polarisation is 40%, in favour of the majority spin."]}, "run_times": {"this_property": ["r²SCAN single point with band energies, 3 runs (12 atoms, 700 k-points, spin-polarised): from 37 s (bands at 173 k-points) to 79 s (bands at 320 k-points) on 16 vCPUs, summing to 2.6 min.", "BoltzTraP2, band interpolation and Boltzmann transport, 2 runs (12 atoms, 16 bands): 5 s (69 irreducible k-points) and 6 s (173 irreducible k-points) on 4 vCPUs (AMD EPYC).", "Together these used 43 vCPU-minutes."]}}